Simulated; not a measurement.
{"formula": "Na5AsS4Cl2", "space_group": "Amm2", "property": "electric field gradients and quadrupole couplings", "method": {"name": "r²SCAN+rVV10", "program": "dft", "known_error": "In our tests on 74 crystals, 83 quadrupole couplings of various elements lay typically 10% from the measured ones, and within 25% four times in five, though small ones can be far off."}, "notes": ["The gradients are for atoms at rest. Vzz is the tensor's principal value of largest size. A coupling is the size of eQVzz/h, for the isotope's tabulated quadrupole moment Q (Stone, IAEA, INDC(NDS)-0833, 2021). A site's number counts its element's sites in the structure's order.", "The remaining notes are on the crystal's structure and ground state.", "The gap in r²SCAN+rVV10 is typically 20 to 30% too narrow, by our tests."], "caution": "Some of these results are doubtful; see the notes after them.", "structure": {"cell": {"a": 8.071, "b": 10.726, "c": 6.689}, "sites": [["Na", "2a", 0, 0, 0], ["Na", "8f", 0.2543, 0.1957, 0.4852], ["As", "2b", 0.5, 0, 0.9718], ["S", "4c", 0.2826, 0, 0.78], ["S", "4e", 0.5, 0.1624, 0.1667], ["Cl", "4d", 0, 0.198, 0.2271]], "relaxed_in": "r²SCAN+rVV10", "starting_structure": "a calculated one, made by putting other elements into a structure from the Materials Project or the Crystallography Open Database and relaxing it with the learned potential PET-OMat"}, "values": {"sites": {"Na1": {"Vzz_1e21_V_per_m2": 0.36, "asymmetry": 0.64, "isotope": "23Na", "quadrupole_coupling_size_MHz": 0.904, "highest_NQR_line_MHz": 0.481}, "Na2": {"Vzz_1e21_V_per_m2": -0.84, "asymmetry": 0.7, "isotope": "23Na", "quadrupole_coupling_size_MHz": 2.12, "highest_NQR_line_MHz": 1.15}, "As": {"Vzz_1e21_V_per_m2": 1.21, "asymmetry": 0.38, "isotope": "75As", "quadrupole_coupling_size_MHz": 9.13, "highest_NQR_line_MHz": 4.67}, "S1": {"Vzz_1e21_V_per_m2": 22.2, "asymmetry": 0.05, "isotope": "33S", "quadrupole_coupling_size_MHz": 37.3, "highest_NQR_line_MHz": 18.6}, "S2": {"Vzz_1e21_V_per_m2": 22.5, "asymmetry": 0.05, "isotope": "33S", "quadrupole_coupling_size_MHz": 37.8, "highest_NQR_line_MHz": 18.9}, "Cl": {"Vzz_1e21_V_per_m2": -1.71, "asymmetry": 0.91, "Vzz_axis": "at 30° to its shortest bond (to Na)", "isotope": "35Cl", "quadrupole_coupling_size_MHz": 3.38, "highest_NQR_line_MHz": 1.91}}}, "ground_state": {"method": "r²SCAN+rVV10", "program": "dft", "energy_above_hull_meV_per_atom": 48, "magnetic_order": "none"}, "notes_on_the_results": {"notes": ["By Löwdin's projections, Cl's p orbital along the axis of Vzz holds 1.93 electrons, and the two across it 1.93 each on average. These counts move charge from anions to cations, so they compare only between sites with like neighbours, and to about 0.03 electron. In our tests an imbalance of under 0.2 electron followed the gradient poorly.", "Where the asymmetry is near 1, Vzz's sign and axis say little."]}, "run_times": {"this_property": ["r²SCAN+rVV10 single point with electric field gradients (12 atoms, 144 k-points): 34 s on 4 vCPUs (Intel Xeon).", "r²SCAN+rVV10 single point (12 atoms, 144 k-points): 52 s on 4 vCPUs (Intel Xeon).", "Together these used 5.7 vCPU-minutes."]}}